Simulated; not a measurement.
{"formula": "La21Fe8C12Sb7", "space_group": "Fm-3m", "property": "magnetic ground state among collinear orders", "method": {"name": "r²SCAN", "program": "dft", "known_error": "On metals of V to Ni other than oxides and halides in our tests, it told rightly whether a magnet has a net moment or is an antiferromagnet in 82 of 96, made strong magnets' net moments 14% too large on average, and gave moments to 13 of 22 that have no magnetic order. Its competing phases and elements may have used any of our builds. Put on one zero, their energies agreed within 0.13 meV per atom in nine of ten, but about one magnetic run in fifty ended in another state."}, "notes": ["The moments are spins alone, and a site's is that within a sphere whose radius is about 0.4 of its atom's shortest bond.", "A label such as La1 counts that element's sites, in the structure's order.", "The values with spin–orbit coupling rest on a further run, with no atom moved and the spins started along c. All the others leave it out.", "r²SCAN puts the magnetic metals Cr, Fe and Co too low in energy beside many of their compounds, so one that has been made can seem unstable, most of all where that element is among its competing phases.", "Plain r²SCAN's moments in the antiferromagnetic metals that we tested were about right where the measured ones are large, but 1 to 2 μB too high where those are about 2 μB or less. Plain r²SCAN also gives moments, small or large, to many metals that have no magnetic order."], "caution": "Some of these results are doubtful; see the notes after them.", "values": {"magnetic_order": "antiferromagnetic", "kind_of_order_is_decided_in_this_method": true, "net_moment_μB_per_formula_unit": 0.0, "site_moments_μB": {"La1": [1.28, -1.28], "La3": [0.03, -0.03], "Fe": [1.75, -1.75, 1.67, -1.67], "C": [0.11, -0.11, 0.0]}, "with_spin_orbit": {"sizes_of_spin_moments_μB": {"La": {"from": 0.02, "to": 1.26}, "Fe": 1.71}}, "without_it_on_the_same_k_points": {"sizes_of_spin_moments_μB": {"La": {"from": 0.02, "to": 1.27}, "Fe": 1.71}}, "list_of_orders": [{"order": "the ground state's order (spins opposed in 2/3 of the Fe–Fe pairs at 2.50 Å, half of the Fe–La1 pairs at 5.60 Å and all of the Fe–Fe pairs at 6.47 Å)", "energy_meV_per_magnetic_atom": -33}, {"order": "spins opposed in 2/3 of the Fe–Fe pairs at 2.50 Å, half of the Fe–La1 pairs at 5.60 Å and 1/3 of the Fe–Fe pairs at 6.47 Å", "energy_meV_per_magnetic_atom": -25}, {"order": "spins opposed in 2/3 of the Fe–Fe pairs at 2.50 Å, half of the Fe–La1 pairs at 5.60 Å and half of the Fe–Fe pairs at 6.47 Å", "energy_meV_per_magnetic_atom": -24}, {"order": "parallel spins (0.8 μB on Fe)", "energy_meV_per_magnetic_atom": 0}]}, "structure": {"cell": {"a": 16.534}, "sites": [["La", "4a", 0, 0, 0], ["La", "32f", 0.367, 0.367, 0.367], ["La", "48h", 0, 0.1722, 0.1722], ["Fe", "32f", 0.1953, 0.1953, 0.1953], ["C", "48g", 0.1096, 0.25, 0.25], ["Sb", "4b", 0.5, 0.5, 0.5], ["Sb", "24e", 0.2724, 0, 0]], "relaxed_in": "r²SCAN", "starting_structure": "a measured one from the Crystallography Open Database"}, "ground_state": {"method": "r²SCAN", "program": "dft", "energy_above_hull_meV_per_atom": 30}, "notes_on_the_results": {"notes": ["By their coarse meshes of k-points, the list's energies can be several meV off.", "Spins are opposed in 2/3 of the Fe–Fe pairs at 2.56 Å.", "This is the lowest state found from 31 collinear starts. The list's distances and energies, per magnetic atom, are from rougher runs with fewer k-points, on the structure relaxed from parallel spins. With the two compared states relaxed and with the full k-points, this state lies 56 meV per magnetic atom below parallel spins. The list leaves out further states, from −23 up. The atoms that count as magnetic here are 5% of the La and all of the Fe.", "In its magnetic order, a distortion shifts atoms by up to 0.02 Å, which is averaged out in the structure that is given."]}}